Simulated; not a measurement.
{"material": "La(111) on YB-ended YB₂(11−21) (aluminium diboride structure)", "family": "metal films on borides", "design": {"metal": "La(111)", "substrate": "YB2(11-21):YB"}, "interface": "La(111) on YB-ended YB₂(11−21) (aluminium diboride structure)", "metal_structure": "fcc", "model": "A clean film on a clean face, at 0 K. It is strained to a common cell with at least six of its atoms to a layer, and never to a smaller one or a multiple of that, even where the two lattices match, so it usually meets the face at many different sites. The work of adhesion is the work to part them, or twice the metal's surface energy if that is less. The contact angle follows from it by the Young–Dupré equation.", "method": "r²SCAN+rVV10 with PAW at 450 eV, in the DFT code. The learned potential PET-MAD searched for the face's reconstruction and the film's placing, and DFT relaxed the lowest that it found, with the ceramic's lower half held and the film's outer layers rigid. There is no dipole correction. Each material's crystal and surface energy, and an insulator's band edges, were calculated once beforehand, and aren't among this design's timed runs.", "check_against_measurements": {"summary": "The work of adhesion was compared with published wetting, mostly read at second hand (Samsonov 1973, Passerone 2006 and 2007, and others). Nearly all is of liquid drops, whose works were divided by 0.78, the median ratio of the liquids' measured tensions to the calculated surface energies. On 18 pairs, changes were 1.21 J/m² off, against 1.36 for predicting none. All 18 were calculated to wet fully, though 13 were measured at over 90°, perhaps on oxidised faces. Each value is then twice the metal's surface energy, whatever the substrate. With one disputed pair, Cu on TiB₂, the method is no better than predicting no change. The height is unchecked. Those pairs are all on TiB₂, ZrB₂ and HfB₂, so the other borides are unchecked, as are films of Sb, Bi and compounds.", "properties": {"work of adhesion": {"bar": "missed, with an error in a change of 1.21 J/m² where at most 0.45 was allowed, and 55% of signs right where 80% were needed", "least_change_taken_as_resolved": "1.3 J/m²"}}}, "warnings": ["This face's ending names its highest atoms, or an ionic crystal's highest cation, which needn't make up its whole outer plane."], "caution": "Some of these results are doubtful; see the notes after them.", "work_of_adhesion_J_per_m2": 1.7, "work_to_part_J_per_m2": 2.46, "work_to_part_before_sides_relax_J_per_m2": 3.25, "work_to_part_by_PET_MAD_J_per_m2": 2.3, "given_back_as_sides_relax_J_per_m2": {"film": 0.34, "ceramic": 0.46}, "contact_angle_degrees": 0, "metal_surface_energy_J_per_m2": 0.85, "ceramic_surface_energy_mean_of_both_faces_J_per_m2": 2.2, "first_layer_above_highest_ceramic_atom_angstrom": 1.93, "first_layer_to_nearest_ceramic_atom": {"La–Y": {"least_angstrom": 3.4, "mean_angstrom": 3.6, "film_atoms": 8, "film_atoms_near_the_least": 6, "near_means_within_angstrom": 0.35}, "La–B": {"least_angstrom": 2.59, "mean_angstrom": 2.76, "film_atoms": 8, "film_atoms_near_the_least": 7, "near_means_within_angstrom": 0.35}}, "in_the_top_angstrom_of_a_cell_of_the_bare_face": "2 B and 1 Y", "area_angstrom2": 95.7, "film_principal_strains": [0.0372, -0.0261], "angle_as_laid_between_film_shortest_in_plane_bond_and_face_shortest_repeat_degrees": 9.4, "k_mesh": [3, 3, 1], "crystals": ["YB₂ is indexed in P6/mmm, with a = 3.294 Å, c = 3.857 Å, as DFT relaxed it. It started from the Crystallography Open Database's entry 1510853, which PET-MAD relaxed first."], "structure_relaxed_by_PET_MAD": {"cell_angstrom": [[-8.282, 4.718, 0.0], [-3.726, -9.436, 0.0], [0.0, 0.0, 30.55]], "elements": ["Y", "Y", "Y", "Y", "B", "B", "B", "B", "B", "B", "B", "B", "Y", "Y", "Y", "Y", "B", "B", "B", "B", "B", "B", "B", "B", "Y", "Y", "Y", "Y", "B", "B", "B", "B", "B", "B", "B", "B", "Y", "Y", "Y", "Y", "B", "B", "B", "B", "B", "B", "B", "B", "Y", "Y", "Y", "Y", "B", "B", "B", "B", "B", "B", "B", "B", "Y", "Y", "Y", "Y", "B", "B", "B", "B", "B", "B", "B", "B", "La", "La", "La", "La", "La", "La", "La", "La", "La", "La", "La", "La", "La", "La", "La", "La", "La", "La", "La", "La", "La", "La", "La", "La", "La", "La", "La", "La", "La", "La", "La", "La"], "positions_angstrom": [[-3.097, -2.111, 5.5], [-8.169, -2.111, 5.5], [-4.96, -6.829, 5.5], [-6.306, 2.607, 5.5], [-3.293, -4.656, 6.445], [-8.365, -4.656, 6.445], [-1.43, 0.062, 6.445], [-6.502, 0.062, 6.445], [-5.541, -1.348, 6.446], [-10.614, -1.348, 6.446], [-7.404, -6.066, 6.446], [-8.751, 3.37, 6.446], [-5.873, -3.997, 6.98], [-10.945, -3.997, 6.98], [-4.01, 0.721, 6.98], [-9.082, 0.721, 6.98], [-3.34, -3.414, 7.788], [-8.413, -3.414, 7.788], [-5.203, -8.132, 7.788], [-6.55, 1.304, 7.788], [-4.409, -1.847, 7.791], [-9.482, -1.847, 7.791], [-6.272, -6.565, 7.791], [-7.619, 2.871, 7.791], [-1.886, -1.275, 8.577], [-6.959, -1.275, 8.577], [-3.749, -5.993, 8.577], [-8.822, -5.993, 8.577], [-4.399, -0.692, 9.304], [-9.472, -0.692, 9.304], [-6.262, -5.41, 9.304], [-7.609, 4.026, 9.304], [-2.26, -3.838, 9.304], [-7.332, -3.838, 9.304], [-4.123, -8.556, 9.304], [-5.469, 0.88, 9.304], [-4.775, -3.256, 10.047], [-9.847, -3.249, 10.037], [-2.913, 1.458, 10.015], [-7.991, 1.457, 10.062], [-3.364, -1.118, 10.834], [-8.406, -1.132, 10.855], [-5.221, -5.847, 10.818], [-6.578, 3.602, 10.811], [-2.275, -2.69, 10.842], [-7.326, -2.676, 10.817], [-4.127, -7.417, 10.814], [-5.494, 2.057, 10.787], [-0.809, -0.564, 11.76], [-5.84, -0.538, 11.754], [-2.642, -5.274, 11.675], [-7.724, -5.241, 11.676], [-5.212, -4.64, 12.216], [-10.266, -4.61, 12.192], [-3.366, 0.128, 12.192], [-8.394, 0.064, 12.274], [-6.163, -3.844, 13.594], [-11.168, -3.93, 13.627], [-4.318, 0.986, 13.536], [-9.434, 0.706, 13.564], [-3.533, -2.62, 13.317], [-8.538, -2.569, 13.264], [-5.42, -7.32, 13.124], [-6.798, 2.174, 13.253], [-1.203, -3.173, 12.134], [-6.26, -3.164, 12.096], [-3.049, -7.876, 12.141], [-4.412, 1.632, 12.044], [-3.092, -0.12, 13.86], [-8.066, -0.124, 14.075], [-4.906, -4.898, 13.919], [-9.742, -4.859, 13.795], [-5.072, -3.651, 16.344], [-9.145, 1.406, 16.193], [-5.518, -0.113, 15.698], [-7.543, -5.863, 15.3], [-2.988, -6.164, 15.353], [-8.018, -1.884, 16.586], [-5.678, -9.305, 16.157], [-10.467, -4.898, 16.272], [-6.188, -1.621, 19.348], [-2.792, -2.206, 19.098], [-7.418, 1.657, 18.979], [-8.389, -4.533, 19.057], [-5.217, -5.642, 18.966], [-10.059, -1.09, 18.964], [-7.772, -7.887, 18.962], [-4.022, -8.886, 18.921], [-9.258, 0.774, 22.03], [-5.686, 0.184, 22.03], [-2.114, -0.406, 22.03], [-11.69, -2.175, 22.03], [-8.118, -2.765, 22.03], [-4.547, -3.354, 22.03], [-10.551, -5.713, 22.03], [-6.98, -6.303, 22.03], [-6.117, -1.978, 25.05], [-10.828, 2.15, 25.05], [-7.256, 1.56, 25.05], [-8.55, -4.927, 25.05], [-4.978, -5.517, 25.05], [-9.689, -1.389, 25.05], [-7.411, -8.466, 25.05], [-12.121, -4.337, 25.05]]}, "structure_relaxed_by_DFT": {"cell_angstrom": [[-8.282, 4.718, 0.0], [-3.726, -9.436, 0.0], [0.0, 0.0, 30.55]], "elements": ["Y", "Y", "Y", "Y", "B", "B", "B", "B", "B", "B", "B", "B", "Y", "Y", "Y", "Y", "B", "B", "B", "B", "B", "B", "B", "B", "Y", "Y", "Y", "Y", "B", "B", "B", "B", "B", "B", "B", "B", "Y", "Y", "Y", "Y", "B", "B", "B", "B", "B", "B", "B", "B", "Y", "Y", "Y", "Y", "B", "B", "B", "B", "B", "B", "B", "B", "Y", "Y", "Y", "Y", "B", "B", "B", "B", "B", "B", "B", "B", "La", "La", "La", "La", "La", "La", "La", "La", "La", "La", "La", "La", "La", "La", "La", "La", "La", "La", "La", "La", "La", "La", "La", "La", "La", "La", "La", "La", "La", "La", "La", "La"], "positions_angstrom": [[-3.097, -2.111, 5.5], [-8.169, -2.111, 5.5], [-4.96, -6.829, 5.5], [-6.306, 2.607, 5.5], [-3.293, -4.656, 6.445], [-8.365, -4.656, 6.445], [-1.43, 0.062, 6.445], [-6.502, 0.062, 6.445], [-5.541, -1.348, 6.446], [-10.614, -1.348, 6.446], [-7.404, -6.066, 6.446], [-8.751, 3.37, 6.446], [-5.873, -3.997, 6.98], [-10.945, -3.997, 6.98], [-4.01, 0.721, 6.98], [-9.082, 0.721, 6.98], [-3.34, -3.414, 7.788], [-8.413, -3.414, 7.788], [-5.203, -8.132, 7.788], [-6.55, 1.304, 7.788], [-4.409, -1.847, 7.791], [-9.482, -1.847, 7.791], [-6.272, -6.565, 7.791], [-7.619, 2.871, 7.791], [-1.886, -1.275, 8.577], [-6.959, -1.275, 8.577], [-3.749, -5.993, 8.577], [-8.822, -5.993, 8.577], [-4.399, -0.692, 9.304], [-9.472, -0.692, 9.304], [-6.262, -5.41, 9.304], [-7.609, 4.026, 9.304], [-2.26, -3.838, 9.304], [-7.332, -3.838, 9.304], [-4.123, -8.556, 9.304], [-5.469, 0.88, 9.304], [-4.782, -3.266, 10.032], [-9.855, -3.253, 10.009], [-2.921, 1.446, 10.012], [-7.993, 1.455, 10.034], [-3.363, -1.123, 10.826], [-8.416, -1.133, 10.816], [-5.223, -5.848, 10.799], [-6.568, 3.603, 10.797], [-2.282, -2.702, 10.81], [-7.349, -2.691, 10.787], [-4.138, -7.433, 10.797], [-5.51, 2.044, 10.781], [-0.81, -0.57, 11.692], [-5.85, -0.537, 11.727], [-2.67, -5.286, 11.618], [-7.728, -5.253, 11.665], [-5.243, -4.666, 12.198], [-10.274, -4.633, 12.179], [-3.382, 0.108, 12.221], [-8.423, 0.025, 12.231], [-6.194, -3.827, 13.588], [-11.204, -3.987, 13.591], [-4.428, 0.942, 13.515], [-9.472, 0.647, 13.522], [-3.549, -2.641, 13.232], [-8.602, -2.554, 13.142], [-5.432, -7.36, 13.099], [-6.876, 2.181, 13.181], [-1.2, -3.173, 12.12], [-6.264, -3.145, 12.082], [-3.032, -7.858, 12.135], [-4.401, 1.661, 12.057], [-3.293, -0.162, 13.941], [-8.08, -0.126, 14.014], [-4.972, -4.922, 13.9], [-9.746, -4.841, 13.811], [-5.133, -3.781, 16.303], [-9.178, 1.338, 16.063], [-5.683, -0.228, 15.627], [-7.654, -5.999, 15.28], [-3.019, -6.198, 15.311], [-8.271, -2.243, 16.514], [-5.839, -9.264, 16.263], [-10.711, -5.011, 16.21], [-6.075, -1.516, 19.134], [-2.659, -2.218, 18.958], [-7.249, 1.709, 19.046], [-8.48, -4.51, 19.075], [-5.098, -5.553, 19.001], [-9.973, -0.901, 19.039], [-7.667, -7.853, 18.967], [-3.984, -8.619, 18.873], [-9.227, 0.697, 22.086], [-5.655, 0.107, 22.086], [-2.084, -0.482, 22.086], [-11.659, -2.252, 22.086], [-8.088, -2.841, 22.086], [-4.516, -3.431, 22.086], [-10.52, -5.79, 22.086], [-6.949, -6.38, 22.086], [-6.086, -2.055, 25.106], [-10.797, 2.073, 25.106], [-7.225, 1.484, 25.106], [-8.519, -5.004, 25.106], [-4.947, -5.594, 25.106], [-9.658, -1.465, 25.106], [-7.38, -8.542, 25.106], [-12.09, -4.414, 25.106]]}, "work_of_adhesion_is_capped": "The calculated work to part is larger than the metal's own work of cohesion, so the work of adhesion is the latter. The work to part is the interface's, and a margin of under about 0.1 J/m² doesn't settle which would break first.", "notes_on_the_results": {"warnings": ["The first layer's atoms have moved sideways against one another by 0.5 Å in rms, so that layer has turned or rearranged under the rest of the film, and the results are for that structure. In PET-MAD this placing takes 2.30 J/m² to part, against a median of 2.30 for all 16.", "The ceramic's top, from which the height is taken, is at its highest B, and 0.45 Å above the bare face's. Of the atoms in its outer 1 Å, 8 of 8 B have risen by 0.25 to 0.45 Å and 4 of 4 Y have sunk by 0.31 to 0.45 Å.", "Relaxed from where they part, the two sides would give 2.55 J/m². The work to part is less, since a side lies lower when it's relaxed as it was first made."]}, "run_times": ["search of a film's placings with PET-MAD (104 atoms): 124 s on 16 vCPUs (AMD EPYC).", "r²SCAN+rVV10 relaxation of a slab, 5 runs (32 to 104 atoms): 43 to 522 s each on 16 vCPUs (AMD EPYC)."]}